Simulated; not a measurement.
{"formula": "MgNi2O4", "space_group": "Cmcm", "property": "phonon spectrum", "method": {"name": "harmonic phonons by finite displacements in r²SCAN+U", "program": "Our DFT code for the forces and phonopy 4.13 for the interpolation, with our own scripts for the force constants and sums", "known_error": "In our tests of r²SCAN, 11 of 136 crystals with a measured structure had an imaginary mode, and in 7 crystals whose lowest mode was at 20i to 73i cm⁻¹, VASP's lay within 9 cm⁻¹ of it."}, "notes": ["The force constants are from frozen waves at 14 distinct wavevectors, on a superlattice that is at least 11 Å across.", "The electrons are smeared by 0.15 eV, which weakens any anomaly that comes from the Fermi surface.", "The zone's boundary is listed only where a wave doubles the cell.", "r²SCAN can invent an imaginary mode in a magnetic metal: in our test it gave a stable ferromagnet (hcp Co) a large one, in two programs.", "The k-points can move a metal's low modes far: in our tests a denser mesh raised one by half in one metal, and made a large imaginary one real in another.", "The spectrum is that of this magnetic state, and weak moments that the real metal lacks could hide an instability.", "The dispersion's lines are in the reciprocal axes of the conventional cell, and run from Γ up to the wave that doubles the primitive cell. A point with * is interpolated, which is least sure for the lowest branches, and can make a real mode imaginary.", "A negative frequency is an imaginary one.", "Wavevectors q are in the reciprocal axes of the conventional cell. After ≡ comes the shortest equivalent one.", "The remaining notes are on the crystal's structure and ground state.", "r²SCAN+U can choose the wrong magnetic order, or give one to a crystal that really has none."], "caution": "Some of these results are doubtful; see the notes after them.", "values": {"has_imaginary_modes": true, "most_imaginary_frequency_cm-1": -301, "most_imaginary_at": "q = (1, 0, 0) ≡ (0, 1, 0)", "highest_frequency_cm-1": 646, "optical_frequencies_at_gamma_cm-1": [-300, -199, 53, 100, 163, 179, 194, 195, 205, 215, 248, 255, 255, 259, 307, 322, 343, 345, 347, 384, 385, 393, 404, 412, 422, 434, 443, 447, 448, 461, 465, 470, 480, 541, 574, 588, 604, 617, 622], "frequencies_at_zone_boundary_cm-1": {"q = (1, 0, 0) ≡ (0, 1, 0)": [-301, -258, 93, 119, 123, 132, 151, 168, 174, 179, 185, 199, 236, 238, 238, 250, 252, 261, 263, 337, 364, 379, 384, 396, 400, 400, 418, 427, 433, 439, 451, 461, 463, 463, 474, 497, 524, 562, 590, 615, 620, 635], "q = (1, 0, 1/2) ≡ (0, 1, 1/2)": [-275, -275, 103, 103, 122, 122, 169, 169, 175, 175, 194, 194, 237, 237, 250, 250, 252, 252, 291, 291, 373, 373, 383, 383, 397, 397, 439, 439, 441, 441, 456, 456, 466, 466, 492, 492, 527, 527, 588, 588, 644, 644], "q = (0, 0, 1/2)": [-245, -245, 60, 60, 62, 62, 134, 134, 158, 158, 194, 194, 231, 231, 258, 258, 289, 289, 318, 318, 362, 362, 376, 376, 394, 394, 416, 416, 434, 434, 455, 455, 463, 463, 495, 495, 534, 534, 576, 576, 641, 641], "q = (1/2, 1/2, 0)": [-173, -162, 93, 155, 190, 190, 206, 214, 230, 258, 258, 263, 275, 277, 282, 288, 317, 324, 333, 337, 353, 380, 399, 407, 410, 437, 444, 445, 460, 466, 472, 475, 499, 500, 517, 531, 537, 562, 574, 589, 607, 614], "q = (1/2, 1/2, 1/2)": [-169, -169, 122, 122, 199, 199, 212, 212, 238, 238, 261, 261, 265, 265, 284, 284, 321, 321, 336, 336, 368, 368, 397, 397, 423, 423, 460, 460, 467, 467, 482, 482, 504, 504, 507, 507, 537, 537, 562, 562, 631, 631]}, "dispersion_cm-1": {"(ζ, 0, 0)": {"ζ = 0": [-300, -199, 0, 0, 0, 53, 100, 163, 179, 194, 195, 205, 215, 248, 255, 255, 259, 307, 322, 343, 345, 347, 384, 385, 393, 404, 411, 422, 434, 443, 447, 448, 461, 465, 470, 480, 541, 574, 588, 604, 617, 622], "ζ = 1/2": [-171, -143, 93, 153, 190, 198, 210, 222, 236, 249, 253, 258, 281, 285, 285, 296, 316, 320, 320, 323, 359, 371, 377, 412, 421, 434, 434, 451, 457, 471, 483, 487, 490, 498, 516, 533, 539, 560, 574, 588, 607, 614], "ζ = 1": [-301, -258, 93, 119, 123, 132, 151, 168, 174, 179, 185, 199, 236, 238, 238, 250, 252, 261, 263, 337, 364, 379, 384, 396, 400, 400, 418, 427, 433, 439, 451, 461, 463, 463, 474, 497, 524, 562, 590, 615, 620, 635]}, "(0, ζ, 0)": {"ζ = 0": [-300, -199, 0, 0, 0, 53, 100, 163, 179, 194, 195, 205, 215, 248, 255, 255, 259, 307, 322, 343, 345, 347, 384, 385, 393, 404, 411, 422, 434, 443, 447, 448, 461, 465, 470, 480, 541, 574, 588, 604, 617, 622], "ζ = 1/2": [-297, -232, 69, 71, 99, 100, 136, 156, 166, 168, 193, 206, 216, 234, 247, 248, 272, 288, 304, 351, 357, 362, 370, 389, 393, 397, 427, 431, 441, 442, 447, 457, 458, 459, 466, 492, 531, 569, 582, 616, 621, 625], "ζ = 1": [-301, -258, 93, 119, 123, 132, 151, 168, 174, 179, 185, 199, 236, 238, 238, 250, 252, 261, 263, 337, 364, 379, 384, 396, 400, 400, 418, 427, 433, 439, 451, 461, 463, 463, 474, 497, 524, 562, 590, 615, 620, 635]}, "(0, 0, ζ)": {"ζ = 0": [-300, -199, 0, 0, 0, 53, 100, 163, 179, 194, 195, 205, 215, 248, 255, 255, 259, 307, 322, 343, 345, 347, 384, 385, 393, 404, 411, 422, 434, 443, 447, 448, 461, 465, 470, 480, 541, 574, 588, 604, 617, 622], "ζ = 1/4*": [-283, -211, 29, 36, 60, 71, 87, 163, 172, 175, 190, 209, 219, 233, 256, 259, 272, 307, 312, 331, 350, 361, 377, 388, 388, 401, 413, 420, 434, 438, 449, 455, 460, 468, 479, 485, 534, 567, 578, 582, 631, 636], "ζ = 1/2": [-245, -245, 60, 60, 62, 62, 134, 134, 158, 158, 194, 194, 231, 231, 258, 258, 289, 289, 318, 318, 362, 362, 376, 376, 394, 394, 416, 416, 434, 434, 455, 455, 463, 463, 495, 495, 534, 534, 576, 576, 641, 641]}}, "density_of_states": {"bin_width_cm-1": 40, "percent_of_modes": [0, 1, 4, 4, 6, 9, 9, 8, 8, 5, 8, 13, 7, 5, 5, 5, 0], "percent_imaginary": 2.5}, "mean_frequency_cm-1": null, "zero_point_energy_meV_per_atom": null, "vibrational_entropy_J_per_K_mol_atoms": null, "isochoric_heat_capacity_J_per_K_mol_atoms": null}, "structure": {"cell": {"a": 2.868, "b": 9.389, "c": 9.281}, "sites": [["Mg", "4c", 0, 0.1077, 0.25], ["Ni", "8f", 0, 0.3651, 0.07], ["O", "4a", 0, 0, 0], ["O", "4c", 0, 0.4563, 0.25], ["O", "8f", 0, 0.2756, 0.6131]], "relaxed_in": "r²SCAN+U (U = 2.4 eV on Ni)", "starting_structure": "a calculated one from the Materials Project"}, "ground_state": {"method": "r²SCAN+U", "program": "our DFT code", "energy_above_hull_meV_per_atom": 83, "magnetic_order": "ferromagnetic"}, "notes_on_the_results": {"notes": ["The imaginary modes weren't calculated again with more k-points, although too few can make one where the bands are steep.", "There are imaginary modes at 10 of the 14 wavevectors that were calculated. The lowest calculated mode is 301i cm⁻¹ at the zone-boundary point q = (1, 0, 0) ≡ (0, 1, 0). It has 99% of its kinetic energy on O, and moves the atoms mostly along a. O moves furthest. So the crystal, as calculated, would distort at 0 K.", "The sums over the modes don't count as values, since they need every mode to be real. With every imaginary mode, which is 2.5% of all, taken as a real one of the same size, the sums over the zone give a mean frequency of 353 cm⁻¹, a zero-point energy of 65.6 meV per atom, and at 298 K an entropy of 17.7 and a heat capacity of 19.3 J/(K·mol of atoms).", "It's calculated as a metal, without LO–TO splitting, so if the real crystal has a gap, the top of each band of modes may be too low.", "The forces are those of its calculated ferromagnetic order at 0 K.", "The remaining notes are on the crystal's structure and ground state.", "Another structure of this formula, one from our own calculations in space group Imma, lies 80 meV per atom below the crystal.", "The crystal comes out as a metal with its U, which suits insulators: a U favours moments, and an order of charges or orbitals that would open a gap can be missed."]}, "run_times": {"this_property": ["Our DFT code, r²SCAN+U single point, 135 runs (spin-polarised): from 8 s (14 atoms, 320 k-points) to 6.8 min (56 atoms, 80 k-points) on 16 vCPUs, summing to 5.0 h.", "phonopy, phonon spectrum and thermal properties from given force constants (14 atoms): 2 s on 4 vCPUs (AMD EPYC).", "phonopy, phonon density of states from given force constants (14 atoms): 2 s on 4 vCPUs (AMD EPYC).", "phonopy, phonon dispersion from given force constants (14 atoms): 1 s on 4 vCPUs (AMD EPYC).", "Together these used 80 vCPU-hours."]}}